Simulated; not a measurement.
{"formula": "K3VS4", "space_group": "Pnma", "property": "lattice thermal conductivity", "of": {"temperature_K": 300}, "method": {"name": "the phonons' Boltzmann equation with three-phonon, four-phonon and isotope scattering, and wave-like tunnelling between branches, on forces from r²SCAN+rVV10", "program": "The DFT code, phono3py 4.13 and FourPhonon 1.3, with our own scripts for the force constants", "known_error": "In our test of r²SCAN near 300 K on 7 crystals with such strongly damped phonons, it was typically a factor of 1.4 from the measured value, and mostly too low."}, "notes": ["The conductivity is a mean over directions, for the perfect lattice as it is at 0 K, whether or not that survives to this temperature.", "The force constants were fitted to the forces in 46 randomly displaced supercells, with Born charges found by perturbation theory with r²SCAN.", "The strongest bonds set the cubic forces' share, which says little of a loosely held atom.", "The carriers' medians are weighted by the heat that each mode carries, and that of the free path needn't be the product of the other two. These medians follow whichever modes still carry the heat, so more scattering can raise them.", "Branches are counted from the lowest at each wavevector.", "The phonons' mesh has 125 wavevectors, and a listed mode's share of the heat is that of all its equivalent wavevectors together. The modes nearest Γ also stand for the longer waves that the mesh misses, so their shares, and those of the lowest frequencies, depend on the mesh. The four-phonon rates are sampled at random, so the lifetime and share of a mode that is scattered mostly that way can be far off.", "Tunnelling between branches is in the conductivity, and is left out of the shares of the heat and of the medians.", "An element's sites are numbered in the order in which the structure lists them.", "Wavevectors q are in the reciprocal axes of the conventional cell.", "The remaining notes are on the crystal's structure and ground state.", "The gap in r²SCAN+rVV10 is typically 20 to 30% too narrow, by our tests."], "caution": "Some of these results are doubtful; see the notes after them.", "values": {"conductivity_W_per_m_K": 0.47, "conductivity_by_axis_W_per_m_K": {"a": 0.51, "b": 0.5, "c": 0.41}, "isotopically_pure_conductivity_W_per_m_K": 0.48, "conductivity_in_100_nm_grains_W_per_m_K": 0.45, "conductivity_by_axis_within_one_100_nm_grain_W_per_m_K": {"a": 0.47, "b": 0.49, "c": 0.38}, "frequency_below_which_heat_is_carried_in_100_nm_grains_cm-1": {"50%": 42, "90%": 118}, "percent_of_heat_by_the_lowest_three_branches_in_100_nm_grains": 48, "lattice_thermal_diffusivity_mm2_per_s": 0.34, "isochoric_heat_capacity_MJ_per_m3_K": 1.4, "heat_carriers": {"median_free_path_nm": 3.2, "median_speed_km_per_s": 1.7, "median_lifetime_ps": 2.0, "percent_of_heat_capacity_that_carries_half_the_heat": 1.1}, "frequency_below_which_heat_is_carried_cm-1": {"50%": 41, "90%": 113}, "percent_of_heat_by_frequency_cm-1": {"0 to 20": 19, "20 to 40": 31, "40 to 60": 20, "60 to 80": 11, "80 to 100": 6, "100 to 120": 5, "120 to 140": 3, "140 to 160": 2, "over 160": 4}, "percent_of_heat_by_branch": {"1": 11, "2": 25, "3": 16, "4": 8, "5": 3, "6": 2, "7 to 96": 34}, "modes_that_carry_the_most_heat": [{"branch": 2, "at": "q = (1/5, 0, 0)", "equivalent_wavevectors": 2, "frequency_cm-1": 16, "speed_km_per_s": 2.2, "lifetime_ps": 21, "percent_of_heat": 6.2}, {"branch": 3, "at": "q = (1/5, 0, 0)", "equivalent_wavevectors": 2, "frequency_cm-1": 31, "speed_km_per_s": 4.0, "lifetime_ps": 6.1, "percent_of_heat": 6.1}, {"branch": 2, "at": "q = (0, 0, 1/5)", "equivalent_wavevectors": 2, "frequency_cm-1": 17, "speed_km_per_s": 2.1, "lifetime_ps": 21, "percent_of_heat": 6.0}, {"branch": 4, "at": "q = (1/5, 0, 1/5)", "equivalent_wavevectors": 4, "frequency_cm-1": 41, "speed_km_per_s": 3.5, "lifetime_ps": 2.2, "percent_of_heat": 2.8}, {"branch": 3, "at": "q = (0, 0, 1/5)", "equivalent_wavevectors": 2, "frequency_cm-1": 29, "speed_km_per_s": 3.8, "lifetime_ps": 2.9, "percent_of_heat": 2.5}, {"branch": 2, "at": "q = (1/5, 0, 1/5)", "equivalent_wavevectors": 4, "frequency_cm-1": 25, "speed_km_per_s": 2.3, "lifetime_ps": 4.2, "percent_of_heat": 2.2}, {"branch": 2, "at": "q = (1/5, 1/5, 0)", "equivalent_wavevectors": 4, "frequency_cm-1": 21, "speed_km_per_s": 2.1, "lifetime_ps": 4.6, "percent_of_heat": 2.1}, {"branch": 3, "at": "q = (0, 1/5, 0)", "equivalent_wavevectors": 2, "frequency_cm-1": 24, "speed_km_per_s": 3.5, "lifetime_ps": 2.6, "percent_of_heat": 1.7}], "heat_capacity_weighted_anharmonic_linewidth_percent_of_frequency": 6.1, "cubic_forces_at_classical_thermal_displacements_percent_of_harmonic": 20, "four_phonon_percent_of_heat_carrying_phonons_scattering": 24, "tunnelling_percent_of_conductivity": 48}, "structure": {"cell": {"a": 9.075, "b": 10.456, "c": 9.077}, "sites": [["K", "4c", 0.1398, 0.25, 0.0886], ["K", "8d", 0.0507, 0.5437, 0.2924], ["V", "4c", 0.2163, 0.25, 0.5165], ["S", "4c", -0.0024, 0.25, 0.4232], ["S", "4c", 0.199, 0.25, 0.752], ["S", "8d", 0.1692, 0.5805, 0.9494]], "relaxed_in": "r²SCAN+rVV10", "starting_structure": "a measured one from the Crystallography Open Database"}, "ground_state": {"method": "r²SCAN+rVV10", "program": "dft", "energy_above_hull_meV_per_atom": 0, "magnetic_order": "none"}, "notes_on_the_results": {"notes": ["The conductivity would be 25% higher without four-phonon scattering, and unchanged in the relaxation-time approximation.", "Our own correction for the longest sound waves, which phono3py's mesh samples poorly, gives 9% of the conductivity.", "The grains' walls are taken to scatter every phonon. The conductivity in grains includes 0.23 W/(m K) of tunnelling, which was calculated again with the walls' scattering added to the modes' widths. The values by axis within one grain include tunnelling.", "Tunnelling isn't calculated again for the mean values without four-phonon scattering and with one isotope of each element, but is held at 0.23 W/(m K).", "By the fitted force constants, the lowest optical mode at Γ is 39 cm⁻¹, moving the atoms mostly along b, with 64% of its kinetic energy on K (53% on K1 and 10% on K2) and 30% on S (28% on S3); and the lowest mode of the waves that double the cell, at q = (1/2, 0, 1/2), is 28 cm⁻¹, moving the atoms mostly along b, with 51% of its kinetic energy on K (34% on K1 and 16% on K2) and 40% on S (33% on S3). Under 40 cm⁻¹ the fit can be off by tens of cm⁻¹, and can hide a weak instability. A mode can be low because its atoms are heavy, so these shares needn't show which atom is held most loosely.", "At 300 K its phonons are strongly damped. Heat then also shifts their frequencies, which is left out, and can change the value by a third or more.", "A separate calculation of its harmonic spectrum, by frozen waves, found no imaginary mode at its own wavevectors."]}, "run_times": {"this_property": ["Drawing of randomly displaced supercells: 2 s on 4 vCPUs (AMD EPYC).", "r²SCAN+rVV10 single point, 50 runs: from 14 s (96 atoms, 4 k-points) to 2.9 min (160 atoms, 2×2×2 k-mesh) on 16 vCPUs, summing to 31 min.", "r²SCAN DFPT permittivity and Born charges with their ground state (32 atoms, 3×3×3 k-mesh, further k-points of its own for the field's response): 33 s on 16 vCPUs (Intel Xeon).", "phono3py and FourPhonon, phonon Boltzmann transport with three-phonon scattering and randomly sampled four-phonon processes, after a fit of force constants to given forces (32 atoms, 125 three-phonon q-points): 3.1 min on 16 vCPUs (AMD EPYC).", "Together these used 9.3 vCPU-hours."]}}